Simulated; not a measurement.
{"formula": "PbTe3", "space_group": "Im-3m", "property": "optical response and colour of a metal", "method": {"name": "r²SCAN+rVV10", "program": "dft", "known_error": "In our tests on 21 metals, its reflectance near 633 nm missed the measured one by 4 percentage points in the median, but by 19 to 28 in copper, TiN and AuAl₂, and in an earlier test by 38 in VN."}, "notes": ["The spectrum is that of independent particles, without local fields or spin–orbit coupling. The free electrons' damping isn't calculated, but taken as 0.1 eV. The transitions between bands are smeared by 0.1 eV, and their lifetimes, which would smooth peaks and dips, are left out.", "A reflectance is a flat surface's at normal incidence, and the colour is that of its mirror reflection in daylight. They and ε are means over polarisations. The film is free-standing and has that mean ε, and the sunlight is AM1.5G. The sphere is far smaller than the wavelength, and a value for a range is a mean over photon energy.", "The lowest plasmon is taken as the first energy at which ε₁ rises through zero with an ε₂ under 2, or under 5 if that zero is sharp. The strongest peak of energy loss can lie far higher."], "caution": "The crystal's structure or ground state is in some doubt; see the notes after the results.", "values": {"unscreened_plasma_energy_of_free_electrons_eV": 7.33, "lowest_plasmon_eV": 5.68, "interband_onset_eV": null, "reflectance_percent": {"450 nm": 77, "550 nm": 74, "633 nm": 60, "650 nm": 56}, "permittivity_at_633_nm": {"ε1": 10, "ε2": 37}, "interband_ε2": {"0.5 eV": 13, "0.75 eV": 4.7, "1 eV": 2.2, "1.25 eV": 1.1, "1.5 eV": 12, "2 eV": 41, "3 eV": 8.3, "5 eV": 1.5}, "colour_CIELAB": {"L*": 88, "a*": -6, "b*": -4, "C*": 7}, "sunlight_absorbed_by_an_opaque_piece_percent": 29, "daylight_through_a_10_nm_film_percent": 11, "absorption_of_a_small_sphere_in_water_um2_per_um3": {"400 to 700 nm": 9.1, "700 to 1350 nm": 6.8}, "mean_interband_ε2_from_800_to_2500_nm": 4.8}, "structure": {"cell": {"a": 6.426}, "sites": [["Pb", "2a", 0, 0, 0], ["Te", "6b", 0, 0.5, 0.5]], "relaxed_in": "r²SCAN+rVV10", "starting_structure": "a calculated one from the Alexandria database"}, "ground_state": {"method": "r²SCAN+rVV10", "program": "dft", "energy_above_hull_meV_per_atom": 72, "magnetic_order": "none"}, "notes_on_the_results": {"notes": ["The mean ε₁ first rises through zero at 1.40 eV, but with an ε₂ of 6.7 that is too damped to count as a plasmon. The lowest zero that is sharp, or has little loss, is the plasmon at 5.68 eV.", "Up to 8 eV, the mean ε₂ of the transitions between bands has local peaks of 45 at 2.1 eV and 6.6 at 7.4 eV. It is already over 1 at 0.3 eV, the lowest energy that is looked at, so no onset is given. A clear window, in which it stays under 1 just above the plasmon, is looked for only where the plasmon lies under 5 eV.", "Between 0.5 and 5 eV, a small sphere of it in water absorbs with its most prominent peak at 4.88 eV, where its cross-section for each volume is 237 μm² per μm³ and ε is −2.7 + 1.9i. The sphere's plasmon needs ε₁ near −3.5 and a small ε₂.", "The remaining notes are on the crystal's structure and ground state.", "Another structure of this formula, one from Alexandria in space group P4/mmm, lies 9 meV per atom below the crystal.", "Spin–orbit coupling takes the ground state's density of states at the Fermi level from 0.36 to 0.43 per eV per atom."]}, "run_times": {"this_property": ["r²SCAN+rVV10 single point with independent-particle optics (4 atoms, 8×8×8 k-mesh, 69 bands, k·p interpolation between the k-points): 32 s on 4 vCPUs (AMD EPYC)."]}}